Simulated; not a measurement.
{"material": "AlN with Mg on 12.5% of the cation sites and Hf on 12.5% of the cation sites, with the dopants filling adjacent basal planes in turn, stress-free", "wanted": "its permittivity, stiffness and piezoelectric constants", "series": ["AlN with 6 Mg on cation sites and 6 Hf on cation sites, in a cell of 48 formula units, stress-free: the dopants' arrangement changes", "AlN with n Mg on cation sites and n Hf on cation sites, in a cell of 48 formula units, with the dopants filling adjacent basal planes in turn, stress-free: the number n changes"], "method": "Plane-wave PAW DFT in our DFT code, at 0 K, in a neutral periodic cell of 48 formula units, Al36Mg6Hf6N48, with a smooth cutoff centred at 570 eV (510 in HSE06). Structures were searched with the learned potential PET-MAD, and relaxed on the forces of r²SCAN+rVV10. The cell's a and c are relaxed, and it keeps its hexagonal shape. Values in r²SCAN, PBEsol, LDA and HSE06 are each relaxed again in that functional, on its own lattice. Gaps are between the last filled and the first empty level on four k-points that include Γ, after a search for lower electronic states. Optical permittivities and Born charges are by perturbation theory, on k-points that our DFT code refines. The ions' harmonic response, the stiffness and the Berry phases are by finite differences on the k-point (¼, ¼, ¼), and in HSE06 on those four points.", "definitions": "Permittivities are relative and at fixed strain, stiffnesses are at fixed field, and piezoelectric constants are the proper ones. All are those of one domain, with no part from moving walls, hopping defects or a change of phase. Axis 3 is c, from a cation to the anion that it bonds along c, and the tensors are averaged about it. d33f = e33/C33 and e31f = e31 − e33·C13/C33 are a clamped film's, kt² = e33²/(e33² + ε₀·ε33·C33), and the sound speed is the longitudinal one at open circuit. The effective polar frequency is that at which one vibration with all the Born charges' strength would give the ions' part of the permittivity. The shifts are means along axis 3, for a field or a strain along it, and linearity is tested only there. Coordinations are Hoppe's effective ones.", "known_errors": ["Mean errors of r²SCAN+rVV10 against measurements at room temperature, with marks that were set beforehand: undoped wurtzites' stiffness, 5% on 15 values (mark 10%); undoped wurtzites' piezoelectric constants, 17% on 6 values (mark 20%); undoped wurtzites' static permittivity, 8% on 5 values (mark 15%); AlScN's stiffness, 5% on 14 values (mark 10%) and 8% on 6 changes with doping (mark 50%); AlScN's piezoelectric constants e, 10% on 11 values (mark 20%) and 22% on 2 changes with doping (mark 50%); AlScN's piezoelectric constants d, 13% on 7 values (mark 30%); d33 in wurtzite alloys other than AlScN, 57% on 4 values (mark 30%), which misses; their gain in d33, 37% on 6 changes with doping (mark 50%); AlN alloys' coupling, 36% on 7 values (mark 30%) and 65% on 2 changes with doping (mark 50%), which misses; AlN alloys' sound speed, 6% on 5 values (mark 7%) and 20% on 3 changes with doping (mark 50%); AlN alloys' static permittivity, 19% on 8 values (mark 20%); wurtzites' optical permittivity, 12% on 11 values (mark 10%) and 37% on 5 changes with doping (mark 50%), which misses.", "For AlN and its alloys alone, the sizes were off by these amounts: static permittivity −35 to +15% (9 values); constants e −13 to +24% (14 values); constants d −22 to +28% (9 values); coupling −4 to +94% (7 values); stiffness −16 to +14% (19 values); optical permittivity −6 to −3% (3 values).", "Most alloys' measured values are films' or resonators', and laboratories differ by up to about half, so that error may not all be the method's. Strained films, GaN's piezoelectric constants and hosts other than AlN, GaN and ZnO weren't checked against measurements.", "Against denser k-meshes, in three alloys, the semilocal permittivities, stiffnesses and e33 moved by 0.2% at most, and the shears' e by under 2%.", "In 8 polar cells VASP, along our DFT code's patterns of shifts, differed on average by 12.6% in the ions' part of ε33, 1.2% in e33 and 0.3% in C33.", "In 12 nitride alloys, the standard deviation between two or three quasi-random arrangements was 0 to 8% in e33, 1 to 12% in d33f and 0 to 5% in ε33."], "phases": {"wurtzite": {"static_permittivity_33": {"r²SCAN+rVV10": 9.68, "r²SCAN": 9.7, "PBEsol": 10.42, "LDA": 10.18, "HSE06": 9.62}, "static_permittivity_11": {"r²SCAN+rVV10": 8.73, "r²SCAN": 8.75, "PBEsol": 9.29, "LDA": 9.09, "HSE06": 8.65}, "optical_permittivity_33": {"r²SCAN+rVV10": 4.77, "r²SCAN": 4.75, "PBEsol": 5.23, "LDA": 5.15, "HSE06": 4.62}, "optical_permittivity_11": {"r²SCAN+rVV10": 4.71, "r²SCAN": 4.69, "PBEsol": 5.14, "LDA": 5.07, "HSE06": 4.55}, "e33_C_per_m2": {"r²SCAN+rVV10": 1.32, "r²SCAN": 1.26, "PBEsol": 1.38, "LDA": 1.44, "HSE06": 1.32}, "e31_C_per_m2": {"r²SCAN+rVV10": -0.47, "r²SCAN": -0.45, "PBEsol": -0.49, "LDA": -0.51, "HSE06": -0.47}, "e15_C_per_m2": {"r²SCAN+rVV10": -0.43, "r²SCAN": -0.41, "PBEsol": -0.43, "LDA": -0.45, "HSE06": -0.43}, "d33_pm_per_V": {"r²SCAN+rVV10": 5.8, "r²SCAN": 5.6, "PBEsol": 6.8, "LDA": 6.9, "HSE06": 6.0}, "d31_pm_per_V": {"r²SCAN+rVV10": -2.4, "r²SCAN": -2.3, "PBEsol": -2.9, "LDA": -2.9, "HSE06": -2.5}, "d15_pm_per_V": {"r²SCAN+rVV10": -5.3, "r²SCAN": -5.0, "PBEsol": -5.9, "LDA": -5.9, "HSE06": -5.3}, "d33f_pm_per_V": {"r²SCAN+rVV10": 4.1, "r²SCAN": 3.95, "PBEsol": 4.67, "LDA": 4.65, "HSE06": 4.17}, "e31f_C_per_m2": {"r²SCAN+rVV10": -0.93, "r²SCAN": -0.88, "PBEsol": -1.01, "LDA": -1.06, "HSE06": -0.95}, "thickness_coupling_kt2_percent": {"r²SCAN+rVV10": 5.9, "r²SCAN": 5.5, "PBEsol": 6.5, "LDA": 6.9, "HSE06": 6.1}, "C33_GPa": {"r²SCAN+rVV10": 321, "r²SCAN": 320, "PBEsol": 295, "LDA": 309, "HSE06": 317}, "C11_GPa": {"r²SCAN+rVV10": 338, "r²SCAN": 337, "PBEsol": 315, "LDA": 331, "HSE06": 337}, "C12_GPa": {"r²SCAN+rVV10": 122, "r²SCAN": 120, "PBEsol": 119, "LDA": 126, "HSE06": 122}, "C13_GPa": {"r²SCAN+rVV10": 113, "r²SCAN": 110, "PBEsol": 111, "LDA": 118, "HSE06": 113}, "C44_GPa": {"r²SCAN+rVV10": 80, "r²SCAN": 81, "PBEsol": 74, "LDA": 77, "HSE06": 81}, "sound_speed_along_c_km_per_s": {"r²SCAN+rVV10": 8.78, "r²SCAN": 8.77, "PBEsol": 8.48, "LDA": 8.59, "HSE06": 8.74}, "gap_eV": {"r²SCAN+rVV10": 2.61, "r²SCAN": 2.63, "PBEsol": 2.22, "LDA": 2.21, "HSE06": 3.43}, "lattice_constants_A": {"r²SCAN+rVV10": [3.176, 5.124], "r²SCAN": [3.181, 5.132], "PBEsol": [3.184, 5.13], "LDA": [3.157, 5.089], "HSE06": [3.18, 5.12]}, "what_explains_them_in_r²SCAN+rVV10": {"c_over_a": 1.613, "mean_u": 0.3799, "least_and_most_buckling_of_a_column_A": [0.55, 0.7], "volume_per_cation_site_A3": 22.38, "density_g_per_cm3": 4.421, "by_element": {"Mg": {"coordination": 3.9, "bond_A": 2.014, "bader_charge_e": 1.69, "born_charge_11_33_e": [1.92, 1.69], "shift_against_N_pm_per_MV_per_cm": 0.23, "shift_against_N_pm_per_percent_of_strain": 0.68}, "Al": {"coordination": 4.0, "bond_A": 1.91, "bader_charge_e": 2.49, "born_charge_11_33_e": [2.55, 2.81], "shift_against_N_pm_per_MV_per_cm": 0.22, "shift_against_N_pm_per_percent_of_strain": 0.93}, "Hf": {"coordination": 3.9, "bond_A": 2.006, "bader_charge_e": 2.25, "born_charge_11_33_e": [3.61, 3.23], "shift_against_N_pm_per_MV_per_cm": 0.21, "shift_against_N_pm_per_percent_of_strain": 1.27}, "N": {"coordination": 3.9, "bond_A": 1.931, "bader_charge_e": -2.36, "born_charge_11_33_e": [-2.61, -2.72]}}, "effective_polar_frequency_11_33_per_cm": [622, 591], "ions'_part_of_the_permittivity_33": {"linear": 4.91, "between fields of ±1 MV/cm": 4.9}, "with_the_ions_clamped": {"e33_C_per_m2": -0.54, "C33_GPa": 420}, "ions'_part_of_e33_C_per_m2": {"linear": 1.85, "between strains of ±0.5%": 1.85}}}}, "changes": {"from": "AlN with Mg on 12.5% of the cation sites and Hf on 12.5% of the cation sites, stress-free", "the wurtzite phase's static permittivity along c": {"r²SCAN+rVV10": -2.29, "r²SCAN": -2.23, "PBEsol": -2.46, "LDA": -2.52, "HSE06": -2.48, "methods_agree_on_the_sign": "yes"}, "the wurtzite phase's e33, in C/m²": {"r²SCAN+rVV10": -1.11, "r²SCAN": -1.08, "PBEsol": -1.16, "LDA": -1.23, "HSE06": -1.14, "methods_agree_on_the_sign": "yes"}, "the wurtzite phase's d33 with its plane clamped, in pm/V": {"r²SCAN+rVV10": -5.79, "r²SCAN": -5.5, "PBEsol": -6.75, "LDA": -6.96, "HSE06": -6.03, "methods_agree_on_the_sign": "yes"}, "the wurtzite phase's thickness coupling kt², in %": {"r²SCAN+rVV10": -12.6, "r²SCAN": -11.8, "PBEsol": -13.7, "LDA": -14.7, "HSE06": -12.9, "methods_agree_on_the_sign": "yes"}, "the wurtzite phase's C33, in GPa": {"r²SCAN+rVV10": 75, "r²SCAN": 72, "PBEsol": 73, "LDA": 79, "HSE06": 75, "methods_agree_on_the_sign": "yes"}}, "r²SCAN+rVV10_structure_of_the_wurtzite_phase": {"cell_A": [[9.528, 0.0, 0.0], [0.0, 11.003, 0.0], [0.0, 0.0, 10.247]], "fractional_positions": {"Mg": "0.9935 0.9999 0.9990; 0.1682 0.2507 0.0004; 0.4986 0.2507 0.0004; 0.3333 0.4945 0.0029; 0.6729 0.0001 0.9990; 0.8333 0.7560 0.0023", "Al": "0.0038 0.1647 0.2594; 0.1704 0.4141 0.2608; 0.9982 0.0000 0.4993; 0.1662 0.2495 0.4999; 0.0019 0.1649 0.7423; 0.1680 0.4152 0.7420; 0.9969 0.6678 0.2623; 0.1637 0.9197 0.2619; 0.0016 0.4997 0.5006; 0.1672 0.7506 0.5018; 0.9973 0.6673 0.7365; 0.1647 0.9195 0.7370; 0.3334 0.1708 0.2604; 0.4963 0.4141 0.2608; 0.3333 0.0009 0.5006; 0.5005 0.2495 0.4999; 0.3333 0.1695 0.7410; 0.4986 0.4152 0.7420; 0.3334 0.6638 0.2617; 0.5030 0.9197 0.2619; 0.3334 0.4996 0.5004; 0.4995 0.7506 0.5017; 0.3334 0.6652 0.7397; 0.5019 0.9195 0.7371; 0.6629 0.1647 0.2594; 0.8334 0.4144 0.2636; 0.6685 0.0000 0.4993; 0.8334 0.2474 0.5002; 0.6648 0.1650 0.7423; 0.8333 0.4142 0.7313; 0.6699 0.6678 0.2623; 0.8333 0.9176 0.2560; 0.6651 0.4996 0.5006; 0.8334 0.7520 0.4990; 0.6693 0.6672 0.7364; 0.8333 0.9174 0.7495", "Hf": "0.0029 0.4973 0.9983; 0.1624 0.7528 0.9969; 0.3332 0.0082 0.9979; 0.5044 0.7529 0.9969; 0.8334 0.2409 0.9966; 0.6637 0.4973 0.9983", "N": "0.0011 0.9998 0.2056; 0.1669 0.2505 0.2063; 0.9998 0.1666 0.4450; 0.1667 0.4171 0.4461; 0.9997 0.9997 0.6835; 0.1665 0.2506 0.6844; 0.0015 0.1670 0.9236; 0.1653 0.4188 0.9244; 0.0004 0.4994 0.2046; 0.1666 0.7501 0.2022; 0.0014 0.6665 0.4466; 0.1673 0.9160 0.4464; 0.9999 0.4998 0.6862; 0.1667 0.7500 0.6884; 0.9985 0.6644 0.9226; 0.1678 0.9190 0.9226; 0.3334 0.0007 0.2047; 0.4998 0.2505 0.2063; 0.3333 0.1664 0.4458; 0.5000 0.4171 0.4461; 0.3333 0.0007 0.6860; 0.5001 0.2506 0.6843; 0.3334 0.1689 0.9222; 0.5012 0.4188 0.9243; 0.3334 0.5008 0.2069; 0.5002 0.7501 0.2022; 0.3333 0.6676 0.4465; 0.4993 0.9160 0.4464; 0.3333 0.5005 0.6858; 0.5000 0.7501 0.6884; 0.3335 0.6683 0.9275; 0.4986 0.9190 0.9227; 0.6656 0.9998 0.2056; 0.8334 0.2494 0.2043; 0.6669 0.1666 0.4450; 0.8333 0.4167 0.4470; 0.6669 0.9998 0.6835; 0.8333 0.2485 0.6852; 0.6653 0.1672 0.9235; 0.8333 0.4138 0.9194; 0.6664 0.4994 0.2046; 0.8334 0.7481 0.2068; 0.6653 0.6665 0.4466; 0.8333 0.9164 0.4433; 0.6667 0.4998 0.6861; 0.8333 0.7499 0.6835; 0.6682 0.6642 0.9224; 0.8331 0.9147 0.9260"}}, "run_times": ["one phase's search with PET-MAD, and its r²SCAN+rVV10 relaxations in our DFT code, 2 runs (96 atoms): 123 to 202 s each on 8 vCPUs (Intel Xeon).", "r²SCAN+rVV10 relaxations and responses to fields and strains, for 1 phase, in our DFT code (96 atoms): 1,919 s on 16 vCPUs (Intel Xeon).", "the phases relaxed again in r²SCAN, in our DFT code, with steps from PET-MAD (96 atoms): 55 s on 8 vCPUs (Intel Xeon).", "r²SCAN relaxations and responses to fields and strains, for 1 phase, in our DFT code (96 atoms): 637 s on 16 vCPUs (Intel Xeon).", "the phases relaxed again in PBEsol, in our DFT code, with steps from PET-MAD (96 atoms): 39 s on 8 vCPUs (Intel Xeon).", "PBEsol relaxations and responses to fields and strains, for 1 phase, in our DFT code (96 atoms): 1,092 s on 16 vCPUs (AMD EPYC).", "the phases relaxed again in LDA, in our DFT code, with steps from PET-MAD (96 atoms): 40 s on 8 vCPUs (AMD EPYC).", "LDA relaxations and responses to fields and strains, for 1 phase, in our DFT code (96 atoms): 363 s on 16 vCPUs (AMD EPYC).", "HSE06 relaxations and responses to fields and strains, for 1 phase, in our DFT code (96 atoms): 6,435 s on 16 vCPUs (AMD EPYC)."]}